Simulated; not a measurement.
{"material": "ZrB₂ on β-Ga₂O₃(100)", "family": "contacts to zinc oxide and gallium oxide", "design": {"semiconductor": "beta-Ga2O3", "face": "(100)", "contact": "ZrB2"}, "name": "ZrB₂ on β-Ga₂O₃(100)", "semiconductor": "beta-Ga2O3", "semiconductor_face": "(100)", "contact": "ZrB2", "contact_structure": "AlB₂ type", "contact_space_group": "P6/mmm", "spin": "none, so any magnetic order is left out", "terminating_element": null, "segregated_element": null, "method": "Periodic cells of alternating semiconductor and contact, each with two interfaces and its own orientation of the contact, which takes the strain. The learned potential PET-MAD chose each cell's endings and arrangement. The DFT code then relaxed all but the semiconductor's middle in r²SCAN (PAW, 480 eV). A barrier joins r²SCAN's Fermi level to the bulk's HSE06 band edges through the electrostatic potential in that middle. It and the interface energy are means of the cell's two interfaces. The interface energy is against the bulk semiconductor and the strained contact, whose strain energy is the learned potential's, at the chemical potentials given, which are in the middle of any range that is left free, and against the pure element for any added atoms. That with no reservoir has each cell at the potentials that favour it least, of those that the two crystals allow. A relaxation has settled once its forces are under 0.12 eV/Å and the next step promises under 0.03 eV, or once they are under 0.35 eV/Å and two steps have gained under 0.03 eV.", "check_against_measurements": {"summary": "This method failed its comparison with measurements on such contacts. Against published electron barriers of 28 contacts on ZnO and β-Ga₂O₃, it was 0.57 eV off (root mean square), and 0.28 eV too low on average. The difference between two contacts was 0.75 eV off, which is worse than the 0.25 eV of predicting none, as it makes barriers vary with the metal far more than measured ones do. Compounds and interface energies are unchecked. That comparison came before the search was made to favour stoichiometric faces, and a rerun of most of its cases was still worse than predicting none. The calculated gaps of ZnO and β-Ga₂O₃ are only 2.50 and 4.19 eV, against a measured 3.35 (as quoted in Allen's thesis, University of Canterbury, 2008) and 4.88 (as quoted by Mock et al., Physical Review B 96, 245205, 2017), so hole barriers are probably too low. So these values are this method's, and aren't known to be a real contact's.", "properties": {}}, "notes": ["every interface is clean and at 0 K; the search lets the outer 3 to 4 Å of each crystal mix, which for a reactive metal can take up most or all of the contact, as that may be only 11 Å thick", "the search is short and can miss the lowest arrangement, and the barriers have no image lowering or band bending", "the k-mesh is shifted to leave out the zone's centre, so states at a band's very edge aren't sampled; a negative barrier means that the Fermi level lies in the band, and its size is rough", "in choosing the cells, any more or less O than a stoichiometric face has was priced at whichever end of the semiconductor's range of chemical potentials favours it least"], "caution": "Some of these results are doubtful; see the notes after them.", "electron_barrier_eV": 0.18, "hole_barrier_eV": 4.0, "hse06_band_gap_eV": 4.19, "interface_energy_J_per_m2": -1.63, "interface_energy_with_no_reservoir_J_per_m2": 2.16, "values_are": "means over the cells", "cells_without_a_result": 0, "barrier_standard_error_eV": 0.73, "barrier_standard_error_is": "from the difference between a cell's two interfaces", "chemical_potentials_against_the_elements_eV": {"Ga": -2.61, "O": -1.74, "Zr": -1.6, "B": -0.8}, "cells": [{"contact_face": "(0001)", "contact_strains_percent": [5.9, -4.1], "area_angstrom2": 35.3, "formula": "B32Ga32O53Zr21", "electron_barrier_eV": 0.18, "hole_barrier_eV": 4.0, "interface_energy_J_per_m2": -1.63, "rough_electron_barriers_at_the_semiconductors_upper_and_lower_faces_from_the_field_in_its_middle_eV": [-0.54, 0.91], "depth_of_the_deepest_atom_whose_bonding_differs_from_the_bulks_angstrom": 3.9, "k_mesh": [6, 4, 1], "largest_force_eV_per_angstrom": 0.119, "relaxation_settled": true, "thickest_mixed_layer_angstrom": 1.4, "contact_atoms": 53, "contact_atoms_over_3.6_angstrom_from_the_semiconductors": 29, "structure_from_the_learned_potential": {"lattice_angstrom": [[0.0, 5.808, 0.0], [-6.077, 0.0, 0.0], [0.937, -1.222, 42.988]], "species": ["B", "B", "B", "B", "B", "B", "B", "B", "Zr", "Zr", "Zr", "Zr", "O", "O", "O", "O", "Ga", "Ga", "O", "O", "O", "O", "Ga", "Ga", "Ga", "Ga", "O", "O", "O", "O", "O", "O", "O", "O", "Ga", "Ga", "Ga", "Ga", "O", "O", "O", "O", "Ga", "Ga", "Ga", "Ga", "O", "O", "O", "O", "O", "O", "O", "O", "Ga", "Ga", "Ga", "Ga", "O", "O", "O", "O", "Ga", "Ga", "Ga", "Ga", "O", "O", "O", "O", "O", "O", "O", "O", "Ga", "Ga", "Ga", "Ga", "O", "O", "O", "O", "Ga", "Ga", "O", "Ga", "Ga", "O", "O", "O", "O", "O", "Ga", "Zr", "Ga", "O", "O", "O", "Zr", "Zr", "Zr", "Zr", "B", "B", "B", "B", "B", "B", "B", "B", "Zr", "Zr", "Zr", "Zr", "B", "B", "B", "B", "B", "B", "B", "B", "Zr", "Zr", "Zr", "Zr", "B", "B", "B", "B", "B", "B", "B", "B", "Zr", "Zr", "Zr", "Zr"], "cartesian_positions_angstrom": [[-2.45, 4.625, -14.507], [-3.966, 1.74, -14.495], [-5.486, 4.617, -14.468], [-0.931, 1.742, -14.455], [-5.484, 0.834, -14.416], [-2.448, 0.83, -14.418], [-0.932, 3.706, -14.413], [-3.966, 3.707, -14.411], [-0.94, 5.588, -12.764], [-3.954, 5.624, -12.746], [-5.464, 2.674, -12.683], [-2.464, 2.735, -12.641], [-2.431, 4.604, -11.613], [-3.971, 1.619, -11.574], [-5.412, 4.633, -11.448], [-1.174, 1.498, -11.387], [-2.042, 0.888, -9.802], [-5.137, 4.951, -9.629], [-3.421, 5.649, -9.11], [-5.761, 3.18, -9.017], [-0.397, 0.239, -8.993], [-2.682, 2.557, -8.98], [-4.265, 2.788, -7.954], [-1.218, 2.987, -7.892], [-3.118, 5.667, -7.059], [-0.083, -0.003, -7.03], [-4.58, 4.451, -7.104], [-1.55, 4.543, -7.009], [-4.547, 1.287, -6.931], [-1.464, 1.413, -6.878], [-3.039, 0.137, -5.103], [0.022, 0.141, -5.081], [-3.038, 2.77, -4.931], [0.0, 2.77, -4.931], [-1.519, 1.561, -4.864], [-4.557, 1.561, -4.864], [-3.038, 4.38, -4.054], [0.0, 4.38, -4.054], [-1.519, 4.423, -3.02], [-4.557, 4.423, -3.02], [-1.519, 1.426, -2.931], [-4.557, 1.426, -2.931], [0.0, 1.469, -1.897], [-3.038, 1.469, -1.897], [-1.519, 4.288, -1.087], [-4.557, 4.288, -1.087], [0.0, 3.079, -1.02], [-3.038, 3.079, -1.02], [0.0, 5.69, -0.913], [-3.038, 5.69, -0.913], [-1.519, 4.504, 0.913], [-4.557, 4.504, 0.913], [-1.519, 1.308, 1.02], [-4.557, 1.308, 1.02], [0.0, 0.099, 1.087], [-3.038, 0.099, 1.087], [-1.519, 2.918, 1.897], [-4.557, 2.918, 1.897], [0.0, 2.961, 2.931], [-3.038, 2.961, 2.931], [0.0, 5.772, 3.02], [-3.038, 5.772, 3.02], [-4.557, 0.006, 4.054], [-1.519, 0.006, 4.054], [0.0, 2.826, 4.864], [-3.038, 2.826, 4.864], [-4.557, 1.616, 4.931], [-1.519, 1.616, 4.931], [-4.562, 4.233, 5.077], [-1.514, 4.233, 5.077], [-3.037, 3.043, 6.906], [-0.0, 3.052, 6.925], [-3.039, 5.645, 6.998], [-6.077, 5.637, 7.043], [-1.527, 4.441, 7.042], [-4.552, 4.44, 7.042], [-3.037, 1.45, 7.832], [-6.076, 1.46, 7.848], [-1.528, 1.464, 8.906], [-4.547, 1.463, 8.906], [-1.553, 4.346, 9.038], [-4.526, 4.347, 9.038], [-0.001, 4.302, 9.996], [-3.039, 4.459, 10.094], [-0.001, 2.672, 10.826], [-4.605, 1.442, 10.797], [-1.474, 1.443, 10.798], [-3.039, 0.281, 10.98], [-0.002, 5.799, 11.15], [-3.037, 2.916, 11.224], [-4.703, 1.552, 12.809], [-1.372, 1.553, 12.81], [-3.039, 2.296, 13.06], [-6.075, 5.793, 13.455], [-0.003, 2.879, 13.779], [-3.039, 2.59, 14.866], [-4.597, 5.46, 14.896], [-1.475, 5.464, 14.9], [-3.036, 4.432, 16.174], [-4.556, 1.501, 16.196], [-1.515, 1.501, 16.197], [0.001, 4.443, 16.25], [-4.547, 3.409, 17.895], [-1.524, 3.409, 17.896], [-3.036, 0.501, 17.9], [-6.074, 0.506, 17.904], [-6.074, 2.5, 17.913], [-3.036, 2.509, 17.925], [-4.551, 5.402, 17.94], [-1.521, 5.403, 17.941], [-3.035, 4.406, 19.677], [-1.517, 1.507, 19.669], [-6.074, 4.408, 19.679], [-4.554, 1.507, 19.669], [-1.516, 5.406, 21.45], [-6.073, 2.501, 21.448], [-4.553, 5.406, 21.45], [-3.034, 2.501, 21.45], [-1.515, 3.413, 21.45], [-6.072, 0.51, 21.449], [-4.553, 3.413, 21.45], [-3.034, 0.51, 21.449], [-3.034, 4.409, 23.223], [-1.515, 1.505, 23.225], [-6.072, 4.41, 23.222], [-4.553, 1.506, 23.224], [-1.514, 5.406, 24.999], [-6.071, 2.505, 24.998], [-4.552, 5.408, 24.998], [-3.033, 2.503, 24.999], [-1.513, 3.416, 24.995], [-6.07, 0.511, 24.997], [-4.552, 3.416, 24.996], [-3.034, 0.512, 24.996], [-3.033, 4.408, 26.762], [-1.512, 1.504, 26.758], [-6.068, 4.411, 26.77], [-4.554, 1.507, 26.772]]}, "structure_relaxed_in_r2scan": {"lattice_angstrom": [[0.0, 5.808, 0.0], [-6.077, 0.0, 0.0], [0.811, -1.207, 42.971]], "species": ["B", "B", "B", "B", "B", "B", "B", "B", "Zr", "Zr", "Zr", "Zr", "O", "O", "O", "O", "Ga", "Ga", "O", "O", "O", "O", "Ga", "Ga", "Ga", "Ga", "O", "O", "O", "O", "O", "O", "O", "O", "Ga", "Ga", "Ga", "Ga", "O", "O", "O", "O", "Ga", "Ga", "Ga", "Ga", "O", "O", "O", "O", "O", "O", "O", "O", "Ga", "Ga", "Ga", "Ga", "O", "O", "O", "O", "Ga", "Ga", "Ga", "Ga", "O", "O", "O", "O", "O", "O", "O", "O", "Ga", "Ga", "Ga", "Ga", "O", "O", "O", "O", "Ga", "Ga", "O", "Ga", "Ga", "O", "O", "O", "O", "O", "Ga", "Zr", "Ga", "O", "O", "O", "Zr", "Zr", "Zr", "Zr", "B", "B", "B", "B", "B", "B", "B", "B", "Zr", "Zr", "Zr", "Zr", "B", "B", "B", "B", "B", "B", "B", "B", "Zr", "Zr", "Zr", "Zr", "B", "B", "B", "B", "B", "B", "B", "B", "Zr", "Zr", "Zr", "Zr"], "cartesian_positions_angstrom": [[-2.324, 4.6, -14.464], [-3.845, 1.734, -14.427], [-5.364, 4.598, -14.422], [-0.805, 1.734, -14.415], [-5.364, 0.837, -14.352], [-2.322, 0.825, -14.366], [-0.802, 3.699, -14.359], [-3.847, 3.698, -14.362], [-0.818, 5.581, -12.698], [-3.833, 5.586, -12.715], [-5.346, 2.656, -12.607], [-2.333, 2.729, -12.627], [-2.309, 4.614, -11.534], [-3.72, 1.53, -11.397], [-5.313, 4.605, -11.396], [-1.042, 1.507, -11.338], [-2.301, 0.974, -9.97], [-5.198, 4.998, -9.602], [-3.467, 5.645, -9.041], [-5.784, 3.224, -8.938], [-0.434, 0.262, -8.941], [-2.748, 2.572, -8.917], [-4.304, 2.833, -7.878], [-1.258, 2.976, -7.889], [-3.116, 5.681, -7.069], [-0.107, -0.007, -7.042], [-4.581, 4.465, -6.973], [-1.57, 4.526, -6.952], [-4.554, 1.304, -6.872], [-1.492, 1.408, -6.831], [-3.042, 0.155, -5.044], [0.004, 0.154, -5.036], [-3.038, 2.77, -4.931], [0.0, 2.77, -4.931], [-1.519, 1.561, -4.864], [-4.557, 1.561, -4.864], [-3.038, 4.38, -4.054], [0.0, 4.38, -4.054], [-1.519, 4.423, -3.02], [-4.557, 4.423, -3.02], [-1.519, 1.426, -2.931], [-4.557, 1.426, -2.931], [0.0, 1.469, -1.897], [-3.038, 1.469, -1.897], [-1.519, 4.288, -1.087], [-4.557, 4.288, -1.087], [0.0, 3.079, -1.02], [-3.038, 3.079, -1.02], [0.0, 5.69, -0.913], [-3.038, 5.69, -0.913], [-1.519, 4.504, 0.913], [-4.557, 4.504, 0.913], [-1.519, 1.308, 1.02], [-4.557, 1.308, 1.02], [0.0, 0.099, 1.087], [-3.038, 0.099, 1.087], [-1.519, 2.918, 1.897], [-4.557, 2.918, 1.897], [0.0, 2.961, 2.931], [-3.038, 2.961, 2.931], [0.0, 5.772, 3.02], [-3.038, 5.772, 3.02], [-4.557, 0.006, 4.054], [-1.519, 0.006, 4.054], [0.0, 2.826, 4.864], [-3.038, 2.826, 4.864], [-4.557, 1.616, 4.931], [-1.519, 1.616, 4.931], [-4.561, 4.226, 5.05], [-1.515, 4.226, 5.05], [-3.038, 3.04, 6.878], [0.0, 3.048, 6.892], [-3.037, 5.647, 6.949], [-6.076, 5.648, 6.994], [-1.522, 4.445, 7.038], [-4.552, 4.445, 7.038], [-3.037, 1.44, 7.826], [-6.075, 1.458, 7.852], [-1.531, 1.452, 8.88], [-4.544, 1.452, 8.88], [-1.545, 4.343, 8.992], [-4.529, 4.343, 8.992], [0.002, 4.308, 9.98], [-3.037, 4.431, 10.058], [0.001, 2.665, 10.753], [-4.598, 1.434, 10.801], [-1.475, 1.432, 10.801], [-3.037, 0.249, 10.922], [0.003, 5.812, 11.094], [-3.037, 2.885, 11.149], [-4.694, 1.57, 12.772], [-1.378, 1.565, 12.769], [-3.034, 2.342, 13.061], [-6.074, 5.806, 13.488], [0.003, 2.857, 13.755], [-3.032, 2.629, 14.852], [-4.6, 5.471, 14.857], [-1.471, 5.471, 14.858], [-3.038, 4.46, 16.183], [-4.552, 1.512, 16.214], [-1.52, 1.508, 16.214], [0.004, 4.467, 16.285], [-4.545, 3.408, 17.91], [-1.526, 3.409, 17.906], [-3.035, 0.524, 17.92], [-6.074, 0.511, 17.932], [-6.074, 2.5, 17.934], [-3.035, 2.515, 17.942], [-4.547, 5.415, 17.95], [-1.523, 5.414, 17.95], [-3.036, 4.414, 19.699], [-1.518, 1.515, 19.692], [-6.072, 4.413, 19.694], [-4.552, 1.514, 19.689], [-1.514, 5.415, 21.481], [-6.072, 2.512, 21.487], [-4.554, 5.413, 21.481], [-3.035, 2.509, 21.48], [-1.515, 3.416, 21.472], [-6.072, 0.515, 21.47], [-4.554, 3.419, 21.47], [-3.035, 0.509, 21.468], [-3.034, 4.418, 23.253], [-1.514, 1.509, 23.246], [-6.072, 4.411, 23.25], [-4.554, 1.511, 23.252], [-1.515, 5.414, 25.026], [-6.072, 2.51, 25.028], [-4.552, 5.414, 25.023], [-3.033, 2.51, 25.025], [-1.515, 3.416, 25.004], [-6.072, 0.509, 25.003], [-4.553, 3.413, 25.001], [-3.034, 0.508, 25.003], [-3.033, 4.414, 26.78], [-1.512, 1.508, 26.782], [-6.073, 4.414, 26.784], [-4.554, 1.512, 26.792]]}}], "notes_on_the_results": {"notes": ["in cell 1 one or more of the contact's atoms have at least four O neighbours, as in their oxide, which the mixed layer's thickness can miss; the barrier is that of this reacted interface", "in cell 1 the two interfaces together hold much more O than the semiconductor's formula gives, as the search could add and remove atoms; a real contact with less O to draw on could have another barrier", "at electron barriers under 0.31 eV the Fermi level is inside r²SCAN's own conduction band, whose electrons may hold the barrier up", "a negative interface energy may mean that the two crystals gain by reacting, or may come from where a free chemical potential was put in its range. The barrier is that of the arrangements found, and another search could give a different one", "the search could add or remove atoms at the chemical potentials given, as if from a reservoir, and the interface energy includes what that gained; had the two crystals been their only source, with pure elements left over, the same cells would give 2.16 J/m², or less if those elements reacted in turn", "the valence edge is the highest level on the k-mesh, without spin–orbit coupling, so the gap and the hole barrier may be a little over this method's converged values"]}, "run_times": ["structure search with the learned potential PET-MAD, 3 runs (138 to 262 atoms): 546 to 1,468 s each on 16 vCPUs (AMD EPYC, Intel Xeon).", "r²SCAN relaxation (138 atoms): 147 s on 16 vCPUs (AMD EPYC).", "r²SCAN single point (138 atoms): 1,184 s on 16 vCPUs (Intel Xeon)."]}